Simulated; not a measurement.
{"title": "Selective deposition: binding and first reactions of Ru(EtCp)(dmpd) [(2,4-dimethylpentadienyl)(ethylcyclopentadienyl)ruthenium] on amorphous Si₃N₄ with 4.3 NH₂ and 4.3 NH per nm²", "notation": "A star marks what is bound to the surface. EtCp is ethylcyclopentadienyl and dmpd is 2,4-dimethylpentadienyl.", "series": [{"series": "Selective deposition: Ru(EtCp)(dmpd) [(2,4-dimethylpentadienyl)(ethylcyclopentadienyl)ruthenium] on each surface", "what_changes": "the surface"}, {"series": "Selective deposition: each precursor on amorphous Si₃N₄ with 4.3 NH₂ and 4.3 NH per nm²", "what_changes": "the precursor"}], "method": {"slab": "The slab was cut from a glass that learned NEP potentials quenched from the melt, and that r²SCAN+rVV10 relaxed to zero stress. Its lower part is held, and the cut bonds there are capped with H. The learned PET-MAD-S 1.6 annealed both the glass and the slab's top, and r²SCAN+rVV10 then chose among several forms. For this record DFT relaxed all but the 39 held atoms of the slab's 105 (Si₃₁N₄₆H₂₈), in a periodic cell of 10.73 by 10.87 Å at 87° (1.16 nm²) that is 32.5 Å high.", "dft": "Plane-wave PAW DFT, with a cutoff of 510 eV (around which the plane waves fade out), the Γ point alone, Gaussian smearing of 0.01 eV and a dipole correction. Each gas is one molecule in a box, at the same cutoff. Structures were converged on r²SCAN+rVV10's own forces, to 0.03 eV/Å unless a doubt says otherwise, by our optimiser, in which a learned potential only chooses the next point. Each energy is then a single point with a search for lower electronic states, magnetic ones included. The values in HSE06-D3(BJ), optB88-vdW, rev-vdW-DF2 and ωB97M-V are such single points on r²SCAN+rVV10's structures, and not those methods' own minima or saddles.", "search_for_poses": "Poses of the whole molecule were proposed by the learned potential PET-MAD-S 1.6.0 and another learned potential, from 240 starts and by brief heating. DFT relaxed 6 of the lowest. The bound state is the lowest that stayed whole, of those and of the reactions' own starts, and a lower one may exist.", "search_for_reactions": "The sorts of reaction were chosen by rule, from the molecule's groups and the face's sites. Each was searched with the potential PET-MAD (PET-MAD-S 1.6, learned from r²SCAN without spin), with D3(BJ) added, from many docked starts at a few sites of each kind and from the lowest poses, by climbing from half-made bonds and by driving them. A second search with a learned potential proposed further paths. DFT followed the likeliest paths of the likeliest sorts, going by their tops and by how firmly their products are held. A product is its own path's, and a lower one may lie at another site. A saddle has a negative curvature in DFT, and was followed down on both sides. No barrier was searched for between the gas, the bound state and a path's own start. A lower path, or another reaction altogether, may exist.", "warnings": "The optimiser's points go through the program's interface for dynamics, which can warn of a trajectory's energy whenever the search jumps to an unrelated structure. A real change of electronic state at a given structure shows against its single point, and is then listed as a doubt.", "states": "All of these are r²SCAN+rVV10's, unless a key names another method. An atom's number is its place in the cell, and a bonded neighbour is any atom within about 1.3 times the sum of the covalent radii, which at a saddle can be a mere contact. Energies count from the surface before the step, with any arriving gas far away. An imaginary wavenumber is from DFT's curvature along a direction that the optimiser's model gave, so its size is a lower limit. A slab's gap and edges are those of the whole thin slab at its k-points, surface states and underside included, so they aren't the material's own. Where a molecule has no bound empty level, its LUMO is a state of its box. The dipole is the whole cell's, and is positive where its positive end is on top. Lists of vibrations hold the other atoms still, and so can give a smaller imaginary one. Positions are those of the molecule and the atoms that hold it, with the vacuum along +z."}, "known_errors": ["This method's transition states missed our check against measurements: r²SCAN+rVV10 put 18 of 19, mostly of small molecules on silicon and metals, lower against the gas than experiments do, and was off by 0.38 eV on average (76% of their mean size, or 3.7 decades in a rate at 250 °C), and rev-vdW-DF2 by 0.30 eV (59%). A second check judged r²SCAN+rVV10's mean errors by pass marks that we fixed beforehand. Its measurements are mostly of small molecules, and its desorptions mostly of weakly bound ones, near 200 K. The 55 free-energy barriers to desorption from metals were 22% off, mostly too high, which passes, but is no better than guessing one value for all (rev-vdW-DF2 was 30% off, mostly too low, and misses). Without Au and Ag r²SCAN+rVV10's error is 32%, which would miss. The 31 on bare oxides and graphite were 18% off, which passes (rev-vdW-DF2 was 29% off, and misses). The 20 prefactors of desorption were 1.5 decades off, mostly too high, which only just passes, but is no better than guessing one value for all. The 16 free-energy barriers to a first reaction on metals were 26% off, mostly too low, which misses (rev-vdW-DF2 was 26% off, mostly too low, and misses). The 14 free-energy barriers to a layer's decomposition on metals were 51% off, mostly too high, which misses, and is no better than guessing one value for all (rev-vdW-DF2 was 50% off, and misses). The worst was four times too high, in a perfect layer that left its fragments no free site, and 3 more layers gave no value. The 10 chances that a precursor reacts at a collision were 4.2 decades off, too high in 8, which misses, and is no better than guessing one value for all (rev-vdW-DF2 was 4.0 decades off, too high in 8, and misses). About half of those references are our estimates from the dose that saturates a face, whereas the calculation is for its best site. The 12 chances that H₂ or CH₄ reacts at a collision with a metal were 1.6 decades off, too high in 12, which passes (rev-vdW-DF2 was 1.0 decades off, too high in 10, and passes). The 43 full layers' densities were 27% off, which misses. On metals the outcome was right for 42 of 43 molecules that react on heating, and 18 of 27 that leave whole, which misses. Another 5 of its slowest cases hadn't ended. No rate was checked for a precursor of Mo, Ru or Hf, on a native oxide, or for any precursor on a layer.", "In r²SCAN+rVV10, 39 bound states moved by 0.02 eV on average (1% of the binding), and by 0.2 eV at most. The tops of 34 fastest reactions moved by 0.11 eV (11% of the barrier): four were lower by 0.1 to 0.5 eV, and three were higher, the worst by 0.8 and 1.2 eV. Once a slower reaction's top fell by 0.5 eV, which made it the fastest. Both searches share their potentials and their rules for sites, so they can miss the same path.", "Outside the rates, energies are electronic ones, extrapolated to no smearing, with no zero-point, thermal or entropy terms and no spin–orbit coupling. They hold for this slab and coverage, and the slab's size wasn't varied for this case.", "The face is one ideal slab, without steps, defects or impurities other than any that its description names, and it carries one such molecule in each cell.", "These are calculated steps on ideal slabs, and no forecast of whether or where a film grows, even where the methods agree. A rule that we built on such steps called 22 of 50 published cases of selective deposition rightly (44%), where always saying “no selectivity” gets 25.", "The Si₃N₄ slab isn't in its lowest form. The values here count from the slab as it was prepared, unless they say otherwise."], "doubts": ["This is one patch of 1.2 nm² of one glass, whose sites differ from each other and from other patches'. Its top has tetrahedra that share an edge, which may be unusually reactive."], "binding": {"value": {"quantity": "adsorption energy, which is negative where it binds. With its sign turned it's the barrier to desorption, if none lies in the way of adsorption", "eV": {"r²SCAN+rVV10": -0.96, "HSE06-D3(BJ)": -1.09, "optB88-vdW": -1.12, "rev-vdW-DF2": -0.83, "ωB97M-V": -1.1}, "agreement": "The slab's 5 methods with dispersion agree on the sign, and span 0.29 eV, or 30% of r²SCAN+rVV10's value."}, "relaxed_poses_above_the_lowest_in_r²SCAN+rVV10_eV": "0.00, 0.04, 0.04, 0.06, 0.07, 0.10. These are the relaxations' own energies, before any search for a lower magnetic state.", "held_by": "no bond or hydrogen bond, going by distances", "shortest_distances_Å": {"its C to the face's H": 2.32}, "states": {"the surface alone": {"bonded_neighbours_Å": {"H99": "N97 1.01", "H101": "N100 1.01"}, "bader_charges_e": {"H99": 0.38, "H101": 0.38}, "gap_eV": {"r²SCAN+rVV10": 3.77, "HSE06-D3(BJ)": 4.4}, "band_edges_from_the_vacuum_eV": {"r²SCAN+rVV10": {"highest_filled": -4.53, "lowest_empty": -0.76}, "HSE06-D3(BJ)": {"highest_filled": -5.15, "lowest_empty": -0.75}}, "dipole_e_Å": 0.48}, "the free molecule": {"bonded_neighbours_Å": {"Ru106": "10 C at 2.15 to 2.25", "C112": "H121 1.08, C111 1.42, C113 1.43, Ru106 2.20"}, "bader_charges_e": {"Ru106": 0.73, "C112": -0.11}, "homo_lumo_gap_eV": {"r²SCAN+rVV10": 3.93, "HSE06-D3(BJ)": 4.75}}, "the bound molecule": {"bonded_neighbours_Å": {"H99": "N97 1.01", "H101": "N100 1.01", "Ru106": "10 C at 2.15 to 2.24", "C112": "H121 1.08, C111 1.42, C113 1.44, Ru106 2.19"}, "bader_charges_e": {"H99": 0.4, "H101": 0.4, "Ru106": 0.73, "C112": -0.14, "sum over the atoms from the gas": 0.0}, "gap_eV": {"r²SCAN+rVV10": 3.64, "HSE06-D3(BJ)": 4.28}, "dipole_e_Å": 0.61}}, "vibrations": {"method": "r²SCAN+rVV10, harmonic, with imaginary wavenumbers written as negative", "moving_atoms": "C14H20Ru", "zero_point_energy_less_the_reactants_eV": 0.03, "wavenumbers_per_cm": [3235, 3223, 3213, 3199, 3197, 3177, 3122, 3108, 3099, 3095, 3088, 3082, 3070, 3070, 3068, 3028, 3015, 3007, 3005, 2981, 1525, 1510, 1505, 1493, 1490, 1487, 1486, 1479, 1475, 1466, 1460, 1415, 1405, 1397, 1392, 1390, 1383, 1378, 1373, 1328, 1297, 1283, 1242, 1216, 1204, 1092, 1072, 1069, 1061, 1050, 1047, 1041, 1036, 1022, 1005, 989, 988, 980, 929, 924, 914, 900, 878, 869, 865, 843, 840, 830, 816, 801, 787, 635, 617, 608, 607, 561, 538, 462, 449, 445, 440, 419, 407, 382, 376, 335, 307, 277, 247, 238, 214, 208, 190, 184, 161, 127, 118, 107, 71, 55, 44, 43, 36, 30, 18]}, "positions_Å": "N97 1.29 4.91 13.99; H99 2.03 4.75 14.67; N100 7.12 7.75 14.05; H101 6.46 7.05 14.36; Ru106 3.64 5.45 16.93; C107 5.60 6.47 16.99; C108 4.63 7.44 16.58; C109 4.37 8.76 17.24; C110 3.11 9.47 16.77; C111 4.05 6.97 15.36; C112 4.66 5.73 15.01; C113 5.63 5.42 16.02; H114 6.23 6.54 17.86; H115 4.35 8.61 18.33; H116 5.24 9.41 17.05; H117 2.23 8.82 16.87; H118 3.18 9.76 15.72; H119 2.93 10.37 17.36; H120 3.29 7.45 14.77; H121 4.43 5.15 14.13; H122 6.28 4.56 16.04; C123 2.91 3.42 16.70; C124 3.50 3.58 17.99; C125 4.69 2.75 18.40; C126 3.09 4.63 18.87; C127 2.22 5.72 18.53; C128 2.18 6.89 19.48; C129 1.52 5.75 17.29; H130 3.44 2.76 16.02; H131 1.84 3.40 16.56; H132 5.24 2.42 17.52; H133 4.35 1.85 18.92; H134 5.37 3.29 19.05; H135 3.66 4.74 19.78; H136 3.10 6.99 20.05; H137 1.35 6.77 20.18; H138 2.00 7.81 18.93; H139 0.93 4.92 16.94; H140 1.08 6.71 17.04"}, "reactions": [{"sort": "exchange of its dmpd with the face's N–H", "equation": "N–H* + Ru(EtCp)(dmpd) → N–Ru(EtCp)* + Hdmpd", "reacting_bonds": {"where_the_path's_search_began": "at an NH₂ bonded to one Si, with that group's own hydrogen", "bonds_to_form": ["H102–C129", "Ru106–N100"], "bonds_to_break": ["N100–H102"], "bonds_free_to_break_or_stay": ["Ru106–C123", "Ru106–C124", "Ru106–C126", "Ru106–C127", "Ru106–C129"]}, "outcome": "Two saddles were found on the path. The product has a lower form, which DFT relaxed from another start, and the way to it wasn't calculated.", "doubts": ["Its rate, and any one energy for its whole equation, let the by-product leave as the product takes its settled form, which has more bonds to the face. No barrier to that was searched for, so the rate is an upper limit.", "Some of these results are doubtful; see the notes after them."], "values": [{"quantity": "barrier, from the bound molecule to the highest saddle", "eV": {"r²SCAN+rVV10": 1.27, "HSE06-D3(BJ)": 1.33, "optB88-vdW": 1.18, "rev-vdW-DF2": 1.25, "ωB97M-V": 1.58}, "agreement": "The slab's 5 methods with dispersion span 0.40 eV, or 31% of r²SCAN+rVV10's value."}, {"quantity": "energy of the highest saddle, from the reactants apart", "eV": {"r²SCAN+rVV10": 0.31, "HSE06-D3(BJ)": 0.24, "optB88-vdW": 0.06, "rev-vdW-DF2": 0.41, "ωB97M-V": 0.49}, "agreement": "The slab's 5 methods with dispersion agree on the sign, and span 0.43 eV, or 139% of r²SCAN+rVV10's value."}, {"quantity": "reaction energy with all the products on the surface, from the reactants apart", "eV": {"r²SCAN+rVV10": -0.27, "HSE06-D3(BJ)": -0.29, "optB88-vdW": -0.5, "rev-vdW-DF2": -0.15, "ωB97M-V": -0.25}, "agreement": "The slab's 5 methods with dispersion agree on the sign, and span 0.35 eV, or 130% of r²SCAN+rVV10's value."}, {"quantity": "reaction energy with the by-product in the gas, from the reactants apart", "eV": {"r²SCAN+rVV10": 1.67, "HSE06-D3(BJ)": 1.5, "optB88-vdW": 1.37, "rev-vdW-DF2": 1.61, "ωB97M-V": 1.54}, "agreement": "The slab's 5 methods with dispersion agree on the sign, and span 0.30 eV, or 18% of r²SCAN+rVV10's value."}, {"quantity": "the same, with the product in its settled form", "eV": {"r²SCAN+rVV10": 1.05, "HSE06-D3(BJ)": 0.9, "optB88-vdW": 0.79, "rev-vdW-DF2": 1.0, "ωB97M-V": 0.96}, "agreement": "The slab's 5 methods with dispersion agree on the sign, and span 0.26 eV, or 25% of r²SCAN+rVV10's value."}, {"quantity": "desorption energy of the by-product, which includes the surface's relaxation afterwards, with no barrier searched for", "eV": {"r²SCAN+rVV10": 1.94, "HSE06-D3(BJ)": 1.8, "optB88-vdW": 1.87, "rev-vdW-DF2": 1.75, "ωB97M-V": 1.79}, "agreement": "The slab's 5 methods with dispersion agree on the sign, and span 0.19 eV, or 10% of r²SCAN+rVV10's value."}], "states": [{"state": "the path's start", "is": "a minimum", "energy_eV": -0.96, "lengths_Å": {"H102–C129": 3.73, "Ru106–N100": 3.92, "N100–H102": 1.01, "Ru106–C123": 2.17, "Ru106–C124": 2.15, "Ru106–C126": 2.17, "Ru106–C127": 2.14, "Ru106–C129": 2.16}, "bonded_neighbours_Å": {"N100": "H102 1.01, H101 1.01, Si64 1.71", "H102": "N100 1.01", "Ru106": "10 C at 2.14 to 2.23", "C123": "H131 1.08, H130 1.09, C124 1.43, Ru106 2.17", "C124": "C123 1.43, C126 1.43, C125 1.51, Ru106 2.15", "C126": "H135 1.09, C124 1.43, C127 1.43, Ru106 2.17", "C127": "C129 1.43, C126 1.43, C128 1.51, Ru106 2.14", "C129": "H139 1.08, H140 1.09, C127 1.43, Ru106 2.16"}, "bader_charges_e": {"N100": -1.61, "H102": 0.38, "Ru106": 0.73, "C123": -0.13, "C124": -0.08, "C126": -0.12, "C127": -0.08, "C129": -0.12, "sum over the atoms from the gas": -0.02}, "gap_eV": {"r²SCAN+rVV10": 3.78, "HSE06-D3(BJ)": 4.42}, "dipole_e_Å": 0.46}, {"state": "saddle 1", "is": "a saddle", "energy_eV": 0.31, "lengths_Å": {"H102–C129": 2.37, "Ru106–N100": 3.11, "N100–H102": 1.01, "Ru106–C123": 2.16, "Ru106–C124": 2.15, "Ru106–C126": 2.17, "Ru106–C127": 2.72, "Ru106–C129": 3.35}, "angles_deg": {"N100–H102–C129": 132, "Ru106–C129–H102": 61, "H102–N100–Ru106": 76, "C123–Ru106–N100": 102, "C124–Ru106–N100": 123, "C126–Ru106–N100": 103, "C127–Ru106–N100": 71, "C129–Ru106–N100": 58}, "imaginary_wavenumber_per_cm": 55, "bonded_neighbours_Å": {"N100": "H101 1.01, H102 1.01, Si64 1.71", "H102": "N100 1.01", "Ru106": "8 C at 2.11 to 2.21", "C123": "H131 1.08, H130 1.09, C124 1.42, Ru106 2.16", "C124": "C123 1.42, C126 1.43, C125 1.50, Ru106 2.15", "C126": "H135 1.09, C124 1.43, C127 1.45, Ru106 2.17", "C127": "C129 1.36, C126 1.45, C128 1.51", "C129": "H139 1.08, H140 1.09, C127 1.36"}, "bader_charges_e": {"N100": -1.61, "H102": 0.4, "Ru106": 0.69, "C123": -0.16, "C124": -0.07, "C126": -0.14, "C127": -0.03, "C129": -0.1}, "gap_eV": {"r²SCAN+rVV10": 2.05, "HSE06-D3(BJ)": 3.02}, "dipole_e_Å": 0.28}, {"state": "intermediate 1", "is": "a minimum", "energy_eV": -0.33, "lengths_Å": {"H102–C129": 2.4, "Ru106–N100": 2.26, "N100–H102": 1.03, "Ru106–C123": 2.17, "Ru106–C124": 2.13, "Ru106–C126": 2.19, "Ru106–C127": 3.12, "Ru106–C129": 3.95}}, {"state": "saddle 2", "is": "a saddle", "energy_eV": 0.26, "lengths_Å": {"H102–C129": 1.35, "Ru106–N100": 2.14, "N100–H102": 1.35, "Ru106–C123": 2.17, "Ru106–C124": 2.14, "Ru106–C126": 2.27, "Ru106–C127": 2.89, "Ru106–C129": 3.47}, "angles_deg": {"N100–H102–C129": 159, "Ru106–C129–H102": 48, "H102–N100–Ru106": 102, "C123–Ru106–N100": 83, "C124–Ru106–N100": 108, "C126–Ru106–N100": 96, "C127–Ru106–N100": 69, "C129–Ru106–N100": 50}, "imaginary_wavenumber_per_cm": 1142, "bonded_neighbours_Å": {"N100": "H101 1.02, H102 1.35, Si64 1.73, Ru106 2.14", "H102": "C129 1.35, N100 1.35", "Ru106": "8 C at 2.14 to 2.27, N100 2.14", "C123": "H131 1.08, H130 1.09, C124 1.42, Ru106 2.17", "C124": "C123 1.42, C126 1.44, C125 1.50, Ru106 2.14", "C126": "H135 1.09, C127 1.41, C124 1.44, Ru106 2.27", "C127": "C129 1.41, C126 1.41, C128 1.50", "C129": "H139 1.08, H140 1.09, H102 1.35, C127 1.41"}, "bader_charges_e": {"N100": -1.59, "H102": 0.33, "Ru106": 0.81, "C123": -0.13, "C124": -0.09, "C126": -0.12, "C127": -0.01, "C129": -0.17}, "gap_eV": {"r²SCAN+rVV10": 2.58, "HSE06-D3(BJ)": 3.49}, "dipole_e_Å": 0.35}, {"state": "the path's end", "is": "a minimum", "energy_eV": -0.27, "lengths_Å": {"H102–C129": 1.1, "Ru106–N100": 2.11, "N100–H102": 2.27, "Ru106–C123": 2.16, "Ru106–C124": 2.16, "Ru106–C126": 2.14, "Ru106–C127": 2.3, "Ru106–C129": 3.27}, "bonded_neighbours_Å": {"N100": "H101 1.01, Si64 1.68, Ru106 2.11", "H102": "C129 1.10", "Ru106": "N100 2.11, 9 C at 2.14 to 2.30", "C123": "H131 1.08, H130 1.09, C124 1.42, Ru106 2.16", "C124": "C123 1.42, C126 1.43, C125 1.50, Ru106 2.16", "C126": "H135 1.09, C127 1.42, C124 1.43, Ru106 2.14", "C127": "C126 1.42, C128 1.51, C129 1.51, Ru106 2.30", "C129": "H139 1.09, H140 1.09, H102 1.10, C127 1.51"}, "bader_charges_e": {"N100": -1.67, "H102": 0.04, "Ru106": 0.91, "C123": -0.12, "C124": -0.09, "C126": -0.11, "C127": -0.05, "C129": 0.0}, "gap_eV": {"r²SCAN+rVV10": 2.9, "HSE06-D3(BJ)": 3.91}, "dipole_e_Å": 0.71}, {"state": "the surface after the step", "is": "a minimum", "lengths_Å": {"Ru106–N100": 1.94}, "bonded_neighbours_Å": {"N100": "H101 1.03, Si64 1.73, Ru106 1.94", "Ru106": "N100 1.94, C107 2.07, C108 2.10, C113 2.12, C111 2.17, C112 2.18"}, "bader_charges_e": {"N100": -1.62, "Ru106": 0.68}, "gap_eV": {"r²SCAN+rVV10": 2.22, "HSE06-D3(BJ)": 3.29}, "band_edges_from_the_vacuum_eV": {"r²SCAN+rVV10": {"highest_filled": -4.41, "lowest_empty": -2.19}, "HSE06-D3(BJ)": {"highest_filled": -5.01, "lowest_empty": -1.71}}, "dipole_e_Å": 0.55}, {"state": "the leaving gas", "is": "a molecule of C₇H₁₂", "lengths_Å": {"H102–C129": 1.09}, "bonded_neighbours_Å": {"H102": "C129 1.09", "C123": "H131 1.08, H130 1.08, C124 1.34", "C124": "C123 1.34, C126 1.46, C125 1.50", "C126": "H135 1.09, C127 1.34, C124 1.46", "C127": "C126 1.34, C129 1.50, C128 1.50", "C129": "H139 1.09, H102 1.09, H140 1.10, C127 1.50"}, "bader_charges_e": {"H102": -0.01, "C123": -0.05, "C124": -0.01, "C126": -0.04, "C127": -0.01, "C129": 0.03}, "homo_lumo_gap_eV": {"r²SCAN+rVV10": 4.33, "HSE06-D3(BJ)": 5.13}}, {"state": "the settled product", "bonded_neighbours_Å": {"N100": "H101 1.01, Si64 1.69, Ru106 1.97", "Ru106": "N100 1.97, N55 2.47, C111 2.10, C108 2.10, C112 2.13, C107 2.13, C113 2.20"}, "bader_charges_e": {"N100": -1.65, "Ru106": 0.73}, "gap_eV": {"r²SCAN+rVV10": 2.47, "HSE06-D3(BJ)": 3.73}, "dipole_e_Å": 0.33}], "vibrations_at_its_top": {"method": "r²SCAN+rVV10, harmonic, with imaginary wavenumbers written as negative", "moving_atoms": "C14H21Ru", "zero_point_energy_less_the_reactants_eV": -0.04, "wavenumbers_per_cm": [3449, 3222, 3213, 3204, 3200, 3195, 3190, 3118, 3108, 3102, 3099, 3097, 3095, 3087, 3067, 3061, 3050, 3014, 3010, 3005, 2990, 1605, 1507, 1501, 1495, 1492, 1489, 1483, 1477, 1472, 1470, 1461, 1425, 1405, 1396, 1393, 1387, 1386, 1378, 1371, 1327, 1286, 1283, 1240, 1224, 1224, 1153, 1080, 1076, 1067, 1061, 1052, 1046, 1045, 1033, 1012, 1001, 987, 982, 915, 890, 888, 880, 876, 867, 862, 846, 830, 825, 800, 787, 721, 689, 672, 603, 600, 587, 576, 520, 476, 451, 429, 417, 402, 390, 365, 354, 336, 312, 262, 240, 228, 218, 215, 178, 172, 135, 125, 102, 97, 78, 65, 57, 47, 28, 25, 18, -60]}, "positions_Å": {"saddle 1": "Si64 7.89 7.47 12.56; N100 7.00 7.42 14.01; H101 6.19 7.98 14.20; H102 6.91 6.53 14.49; Ru106 7.09 8.15 17.03; C107 8.42 9.52 15.92; C108 8.97 9.27 17.20; C109 10.33 8.73 17.49; C110 11.42 9.81 17.39; C111 7.99 9.68 18.17; C112 6.85 10.24 17.47; C113 7.11 10.12 16.07; H114 8.89 9.26 14.98; H115 10.33 8.29 18.49; H116 10.55 7.92 16.79; H117 11.18 10.66 18.03; H118 11.51 10.16 16.36; H119 12.39 9.42 17.70; H120 8.11 9.64 19.24; H121 5.97 10.66 17.92; H122 6.45 10.43 15.28; C123 7.54 6.25 17.95; C124 6.39 6.83 18.57; C125 6.43 7.22 20.02; C126 5.27 7.25 17.79; C127 4.81 6.76 16.50; C128 3.73 7.60 15.86; C129 5.21 5.63 15.87; H130 8.42 6.14 18.58; H131 7.47 5.52 17.16; H132 7.46 7.37 20.36; H133 6.00 6.42 20.63; H134 5.87 8.13 20.21; H135 4.56 7.89 18.30; H136 2.79 7.48 16.42; H137 3.54 7.28 14.83; H138 3.98 8.66 15.86; H139 5.88 4.91 16.34; H140 4.78 5.37 14.91", "the surface after the step": "Si64 7.91 7.52 12.56; N100 7.05 7.61 14.06; H101 6.29 6.93 14.17; Ru106 7.36 8.50 15.75; C107 8.99 9.77 15.89; C108 9.13 8.71 16.86; C109 10.22 7.69 16.92; C110 11.54 8.29 17.42; C111 8.04 8.83 17.79; C112 7.23 9.93 17.40; C113 7.81 10.52 16.23; H114 9.67 9.95 15.07; H115 9.91 6.87 17.57; H116 10.36 7.26 15.92; H117 11.42 8.70 18.42; H118 11.86 9.10 16.76; H119 12.33 7.54 17.44; H120 7.84 8.15 18.60; H121 6.31 10.24 17.86; H122 7.42 11.38 15.70"}, "notes_on_the_results": {"doubts": ["In saddle 1 the molecule comes within 2.6 Å of its periodic image, so the values are those of a crowded layer.", "At saddle 1 none of the step's own bonds is clearly forming or breaking: each is either well beyond a bond's length or little changed by the unstable mode, in which H102 moves most. So it's either a very loose saddle or that of another motion on the way, such as a group's turning. Values that rest on it are this path's, and a better path may lie lower."]}}, {"sort": "exchange of its EtCp with the face's N–H", "equation": "N–H* + Ru(EtCp)(dmpd) → N–Ru(dmpd)* + EtCpH", "reacting_bonds": {"where_the_path's_search_began": "at an NH₂ bonded to one Si, with that group's own hydrogen, from a start that also touches an NH bonded to two Si", "bonds_to_form": ["H102–C111", "Ru106–N100"], "bonds_to_break": ["N100–H102"], "pairs_that_the_search_drew_together": ["Ru106–N65"], "bonds_free_to_break_or_stay": ["Ru106–C107", "Ru106–C108", "Ru106–C111", "Ru106–C112", "Ru106–C113"]}, "outcome": "Two saddles were found on the path. The product has a lower form, which DFT relaxed from another start, and the way to it wasn't calculated.", "doubts": ["Some of these results are doubtful; see the notes after them."], "values": [{"quantity": "barrier, from the bound molecule to the highest saddle", "eV": {"r²SCAN+rVV10": 2.06, "HSE06-D3(BJ)": 2.28, "optB88-vdW": 1.95, "rev-vdW-DF2": 2.0, "ωB97M-V": 2.54}, "agreement": "The slab's 5 methods with dispersion span 0.59 eV, or 29% of r²SCAN+rVV10's value."}, {"quantity": "energy of the highest saddle, from the reactants apart", "eV": {"r²SCAN+rVV10": 1.1, "HSE06-D3(BJ)": 1.19, "optB88-vdW": 0.83, "rev-vdW-DF2": 1.17, "ωB97M-V": 1.44}, "agreement": "The slab's 5 methods with dispersion agree on the sign, and span 0.61 eV, or 55% of r²SCAN+rVV10's value."}, {"quantity": "reaction energy with all the products on the surface, from the reactants apart", "eV": {"r²SCAN+rVV10": 0.61, "HSE06-D3(BJ)": 0.72, "optB88-vdW": 0.3, "rev-vdW-DF2": 0.68, "ωB97M-V": 0.84}, "agreement": "The slab's 5 methods with dispersion agree on the sign, and span 0.54 eV, or 89% of r²SCAN+rVV10's value."}, {"quantity": "reaction energy with the by-product in the gas, from the reactants apart", "eV": {"r²SCAN+rVV10": 1.54, "HSE06-D3(BJ)": 1.48, "optB88-vdW": 1.22, "rev-vdW-DF2": 1.48, "ωB97M-V": 1.67}, "agreement": "The slab's 5 methods with dispersion agree on the sign, and span 0.45 eV, or 29% of r²SCAN+rVV10's value."}, {"quantity": "the same, with the product in its settled form", "eV": {"r²SCAN+rVV10": 1.32, "HSE06-D3(BJ)": 1.21, "optB88-vdW": 1.09, "rev-vdW-DF2": 1.32, "ωB97M-V": 1.39}, "agreement": "The slab's 5 methods with dispersion agree on the sign, and span 0.30 eV, or 23% of r²SCAN+rVV10's value."}, {"quantity": "desorption energy of the by-product, which includes the surface's relaxation afterwards, with no barrier searched for", "eV": {"r²SCAN+rVV10": 0.92, "HSE06-D3(BJ)": 0.76, "optB88-vdW": 0.92, "rev-vdW-DF2": 0.8, "ωB97M-V": 0.84}, "agreement": "The slab's 5 methods with dispersion agree on the sign, and span 0.16 eV, or 17% of r²SCAN+rVV10's value."}], "states": [{"state": "saddle 2", "is": "a saddle", "energy_eV": 1.1, "lengths_Å": {"H102–C111": 1.31, "Ru106–N100": 2.15, "N100–H102": 1.39, "Ru106–N65": 3.9, "Ru106–C107": 2.51, "Ru106–C108": 2.97, "Ru106–C111": 2.94, "Ru106–C112": 2.39, "Ru106–C113": 2.18}, "angles_deg": {"N100–H102–C111": 153, "Ru106–C111–H102": 59, "H102–N100–Ru106": 88, "C107–Ru106–N100": 101, "C108–Ru106–N100": 73, "C111–Ru106–N100": 60, "C112–Ru106–N100": 80, "C113–Ru106–N100": 112}, "imaginary_wavenumber_per_cm": 1094, "bonded_neighbours_Å": {"N65": "H89 1.01, Si64 1.70, Si47 1.71", "N100": "H101 1.02, Si64 1.76, Ru106 2.15", "H102": "C111 1.31", "Ru106": "8 C at 2.10 to 2.51, N100 2.15", "C107": "H114 1.08, C108 1.39, C113 1.44, Ru106 2.51", "C108": "C107 1.39, C111 1.45, C109 1.49", "C111": "H120 1.09, H102 1.31, C108 1.45, C112 1.49", "C112": "H121 1.08, C113 1.41, C111 1.49, Ru106 2.39", "C113": "H122 1.08, C112 1.41, C107 1.44, Ru106 2.18"}, "bader_charges_e": {"N65": -2.03, "N100": -1.55, "H102": 0.3, "Ru106": 0.87, "C107": -0.13, "C108": -0.04, "C111": -0.17, "C112": -0.14, "C113": -0.11}, "gap_eV": {"r²SCAN+rVV10": 2.58, "HSE06-D3(BJ)": 3.6}, "dipole_e_Å": 0.65}, {"state": "the path's end", "is": "a minimum", "energy_eV": 0.61, "lengths_Å": {"H102–C111": 1.08, "Ru106–N100": 2.14, "N100–H102": 2.44, "Ru106–N65": 4.0, "Ru106–C107": 2.47, "Ru106–C108": 2.82, "Ru106–C111": 2.93, "Ru106–C112": 2.21, "Ru106–C113": 2.11}, "bonded_neighbours_Å": {"N65": "H89 1.01, Si64 1.71, Si47 1.71", "N100": "H101 1.02, Si64 1.72, Ru106 2.14", "H102": "C111 1.08", "Ru106": "8 C at 2.10 to 2.47, N100 2.14", "C107": "H114 1.08, C108 1.37, C113 1.44, Ru106 2.47", "C108": "C107 1.37, C109 1.49, C111 1.50", "C111": "H102 1.08, H120 1.10, C108 1.50, C112 1.52", "C112": "H121 1.08, C113 1.43, C111 1.52, Ru106 2.21", "C113": "H122 1.08, C112 1.43, C107 1.44, Ru106 2.11"}, "bader_charges_e": {"N65": -2.03, "N100": -1.61, "H102": 0.02, "Ru106": 0.92, "C107": -0.1, "C108": -0.05, "C111": 0.04, "C112": -0.13, "C113": -0.12}, "gap_eV": {"r²SCAN+rVV10": 2.26, "HSE06-D3(BJ)": 3.29}, "dipole_e_Å": 0.95}, {"state": "the surface after the step", "is": "a minimum", "lengths_Å": {"Ru106–N100": 1.92, "Ru106–N65": 4.09}, "bonded_neighbours_Å": {"N65": "H89 1.02, Si64 1.69, Si47 1.71", "N100": "H101 1.02, Si64 1.71, Ru106 1.92", "Ru106": "N100 1.92, C129 2.07, C123 2.09, C127 2.10, C124 2.20, C126 2.21"}, "bader_charges_e": {"N65": -2.05, "N100": -1.6, "Ru106": 0.79}, "gap_eV": {"r²SCAN+rVV10": 2.46, "HSE06-D3(BJ)": 3.74}, "band_edges_from_the_vacuum_eV": {"r²SCAN+rVV10": {"highest_filled": -4.4, "lowest_empty": -1.93}, "HSE06-D3(BJ)": {"highest_filled": -5.15, "lowest_empty": -1.41}}, "dipole_e_Å": 0.29}, {"state": "the settled product", "bonded_neighbours_Å": {"N65": "H89 1.02, Si64 1.69, Si47 1.71", "N100": "H101 1.02, Si64 1.70, Ru106 1.98", "Ru106": "N100 1.98, N67 2.36, C123 2.06, C129 2.09, C127 2.10, C124 2.19, C126 2.22"}, "bader_charges_e": {"N65": -2.05, "N100": -1.65, "Ru106": 0.87}, "gap_eV": {"r²SCAN+rVV10": 2.19, "HSE06-D3(BJ)": 3.44}, "dipole_e_Å": 0.1}], "notes_on_the_results": {"doubts": ["In saddle 2 the molecule comes within 2.4 Å of its periodic image, so the values are those of a crowded layer."]}}], "rates": {"about": "Rates are by transition-state theory, from each named method's energies on r²SCAN+rVV10's structures, with a value for each temperature. The spread is the range of the methods' logarithms. rev-vdW-DF2 and optB88-vdW are close kin, so their agreement shows little. Gases are ideal, with their translation, rigid rotation, symmetry number and spin. Calculated vibrations are r²SCAN+rVV10's harmonic ones, of the whole molecule and of the surface's light atoms that it engages. A small imaginary one counts as real, and any under 50 cm⁻¹ is raised to that. Every site is taken to cover 0.2 nm², to match the calculated one, to ignore its neighbours and to trap each molecule that strikes it while it's empty. Desorption follows from that by detailed balance. “At once” marks a constant over kT/h, about 10¹³ s⁻¹, where this theory fails and no spread is given. A reaction's rate is how fast an unreacted site is converted for good, if that were its only reaction. A product can fall back until its by-product leaves, or until a further step uses it up, which is assumed to take a second. Only the time that a site spends unreacted is counted, so a rate can exceed that step's. The rate includes the wait for a molecule, so it can't exceed the collisions, and methods that all reach that limit may still differ on the barrier. Tunnelling, other conformers and a weakly bound molecule's free gliding are left out, so the spread isn't the whole error. These are single steps on an ideal face, and not rates of growth.", "celsius": [150, 250, 350, 450], "gas_pressure_Pa": 10, "log10_collisions_with_a_site_per_second": [4.2, 4.1, 4.1, 4.1], "the_whole_molecule": {"vibrations": "calculated", "entropy_of_adsorption_J_per_mol_K_at_250_C_and_1_bar": -195, "desorption": {"log10_prefactor_per_second_at_250_C": 18.1, "arrhenius_activation_energy_eV_at_250_C": {"r²SCAN+rVV10": 0.85, "rev-vdW-DF2": 0.72, "optB88-vdW": 1.01, "HSE06-D3(BJ)": 0.98, "ωB97M-V": 0.98}, "log10_rate_constant_per_second": {"r²SCAN+rVV10": [7.9, 9.9, 11.2, 12.1], "rev-vdW-DF2": [9.5, 11.2, 12.3, 13.0], "optB88-vdW": [6.1, 8.4, 9.9, 11.0], "HSE06-D3(BJ)": [6.4, 8.7, 10.2, 11.2], "ωB97M-V": [6.4, 8.6, 10.1, 11.2], "spread": [3.4, 2.8, 2.4, 2.0]}}, "log10_share_of_sites_taken_if_it_did_not_react": {"r²SCAN+rVV10": [-3.8, -5.8, -7.1, -8.1], "rev-vdW-DF2": [-5.3, -7.0, -8.2, -9.0], "optB88-vdW": [-1.9, -4.3, -5.8, -7.0], "HSE06-D3(BJ)": [-2.3, -4.6, -6.1, -7.2], "ωB97M-V": [-2.2, -4.5, -6.0, -7.1], "spread": [3.4, 2.7, 2.4, 2.0]}}, "reactions": [{"equation": "N–H* + Ru(EtCp)(dmpd) → N–Ru(EtCp)* + Hdmpd", "vibrations": "calculated", "over_its_transition_state_from_the_bound_molecule": {"log10_prefactor_per_second_at_250_C": 13.5, "arrhenius_activation_energy_eV_at_250_C": {"r²SCAN+rVV10": 1.25, "rev-vdW-DF2": 1.22, "optB88-vdW": 1.16, "HSE06-D3(BJ)": 1.3, "ωB97M-V": 1.56}, "log10_rate_constant_per_second": {"r²SCAN+rVV10": [-1.4, 1.5, 3.4, 4.8], "rev-vdW-DF2": [-1.1, 1.7, 3.6, 5.0], "optB88-vdW": [-0.3, 2.4, 4.1, 5.5], "HSE06-D3(BJ)": [-2.0, 1.0, 3.0, 4.4], "ωB97M-V": [-5.1, -1.5, 0.9, 2.6], "spread": [4.8, 3.9, 3.2, 2.9]}}, "log10_reverse_rate_constant_per_second": {"r²SCAN+rVV10": [7.7, 9.0, 9.8, 10.5], "rev-vdW-DF2": [8.0, 9.2, 10.0, 10.7], "optB88-vdW": [8.1, 9.3, 10.1, 10.7], "HSE06-D3(BJ)": [8.4, 9.5, 10.3, 10.9], "ωB97M-V": [5.8, 7.5, 8.6, 9.4], "spread": [2.6, 2.0, 1.7, 1.5]}, "log10_chance_that_a_colliding_molecule_reacts_before_it_leaves": {"r²SCAN+rVV10": [-11.2, -9.0, -7.9, -7.4], "rev-vdW-DF2": [-10.9, -9.5, -8.6, -8.0], "optB88-vdW": [-8.2, -6.5, -5.9, -5.6], "HSE06-D3(BJ)": [-9.5, -7.9, -7.2, -6.8], "ωB97M-V": [-11.5, -10.2, -9.3, -8.6], "spread": [3.3, 3.7, 3.4, 3.0]}, "log10_rate_per_site_per_second_if_it_were_the_only_reaction": {"r²SCAN+rVV10": [-7.1, -4.9, -3.8, -3.3], "rev-vdW-DF2": [-6.7, -5.3, -4.6, -4.0], "optB88-vdW": [-4.0, -2.4, -1.8, -1.5], "HSE06-D3(BJ)": [-5.3, -3.8, -3.1, -2.7], "ωB97M-V": [-7.3, -6.0, -5.2, -4.5], "spread": [3.3, 3.6, 3.4, 3.0]}}, {"equation": "N–H* + Ru(EtCp)(dmpd) → N–Ru(dmpd)* + EtCpH", "vibrations": "calculated", "over_its_transition_state_from_the_bound_molecule": {"log10_prefactor_per_second_at_250_C": 11.6, "log10_rate_constant_per_second": {"r²SCAN+rVV10": [-11.4, -7.0, -4.0, -1.8], "rev-vdW-DF2": [-10.7, -6.5, -3.6, -1.4], "optB88-vdW": [-10.1, -6.0, -3.1, -1.1], "HSE06-D3(BJ)": [-14.1, -9.1, -5.8, -3.4], "ωB97M-V": [-17.1, -11.6, -7.9, -5.2], "spread": [7.0, 5.6, 4.8, 4.1]}}, "log10_rate_per_site_per_second_if_it_were_the_only_reaction": {"r²SCAN+rVV10": [-15.2, -12.8, -11.1, -9.9], "rev-vdW-DF2": [-16.0, -13.5, -11.7, -10.4], "optB88-vdW": [-12.0, -10.2, -9.0, -8.1], "HSE06-D3(BJ)": [-16.3, -13.7, -11.9, -10.6], "ωB97M-V": [-19.3, -16.1, -13.9, -12.3], "spread": [7.3, 5.9, 4.9, 4.2]}}]}, "run_times": ["placing of the adsorbate's starts, by geometry alone: 8 s on 4 vCPUs (Intel Xeon).", "relaxations with a learned potential, and not DFT, 2 runs (140 atoms): 2 to 60 s each on one shared H100.", "anneals by molecular dynamics, and relaxations with a learned potential, and not DFT, 3 runs (121 to 140 atoms): 22 to 39 s each on one shared H100.", "search for poses with the learned potential PET-MAD-S 1.6.0 and D3 (140 atoms): 1,961 s on 16 vCPUs (AMD EPYC).", "r²SCAN+rVV10 relaxation, with the learned potential PET-MAD choosing the steps, 15 runs (105 to 140 atoms): 31 to 222 s each on 16 vCPUs (AMD EPYC, Intel Xeon).", "r²SCAN+rVV10 single point, with a search for lower electronic states, 20 runs (105 to 140 atoms): 36 to 381 s each on 16 vCPUs (AMD EPYC, Intel Xeon).", "r²SCAN+rVV10 relaxation of a molecule in the DFT code, with the learned potential PET-MAD choosing the steps (35 atoms): 41 s on 16 vCPUs (AMD EPYC).", "r²SCAN+rVV10 single point of a molecule in the DFT code, with a search for lower electronic states (35 atoms): 61 s on 16 vCPUs (AMD EPYC).", "search for the step's paths with the learned potential PET-MAD and D3(BJ), 2 runs (140 atoms): 8,082 to 10,127 s each on 16 vCPUs (AMD EPYC, Intel Xeon).", "first guesses at the step's saddles with the learned potential PET-MAD and D3(BJ), 2 runs (140 atoms): 683 to 806 s each on 16 vCPUs (AMD EPYC).", "searches for saddles and their ends with a learned potential, and not DFT, 6 runs (140 atoms): 33 to 525 s each on one shared H100.", "turning groups about their bonds, with no energies, 2 runs: 2 to 3 s each on 4 vCPUs (AMD EPYC, Intel Xeon).", "checks of the proposed structures with the learned potential PET-MAD and D3(BJ), 2 runs (140 atoms): 515 to 2,939 s each on 8 vCPUs (AMD EPYC).", "r²SCAN+rVV10 search for saddles and their ends in the DFT code, with the learned potential PET-MAD choosing the steps, 2 runs (140 atoms): 2,116 to 2,275 s each on 16 vCPUs (AMD EPYC, Intel Xeon).", "r²SCAN+rVV10 search for saddles and their ends in the DFT code, with the learned potential PET-MAD choosing the steps, 3 runs (140 atoms): 301 to 782 s each on one H200.", "r²SCAN+rVV10 relaxation of a molecule in the DFT code, with the learned potential PET-MAD choosing the steps, 2 runs (17 to 19 atoms): 46 to 63 s each on 8 vCPUs (Intel Xeon).", "r²SCAN+rVV10 single point of a molecule in the DFT code, with a search for lower electronic states, 2 runs (17 to 19 atoms): 44 to 46 s each on 8 vCPUs (AMD EPYC).", "rev-vdW-DF2 single point of a molecule in the DFT code, with a search for lower electronic states (35 atoms): 25 s on 16 vCPUs (Intel Xeon).", "optB88-vdW single point of a molecule in the DFT code, with a search for lower electronic states (35 atoms): 23 s on 16 vCPUs (AMD EPYC).", "HSE06-D3(BJ) single point of a molecule in the DFT code, with a search for lower electronic states, 2 runs (19 to 35 atoms): 10 to 13 s each on one H200.", "ωB97M-V single point of a molecule in the DFT code, with a search for lower electronic states, 2 runs (19 to 35 atoms): 16 to 17 s each on one H200.", "rev-vdW-DF2 single point of a molecule in the DFT code, with a search for lower electronic states, 2 runs (17 to 19 atoms): 21 to 22 s each on 8 vCPUs (AMD EPYC).", "optB88-vdW single point of a molecule in the DFT code, with a search for lower electronic states, 2 runs (17 to 19 atoms): 24 s each on 8 vCPUs (AMD EPYC).", "rev-vdW-DF2 single point, with a search for lower electronic states, 4 runs (105 to 140 atoms): 25 to 157 s each on 16 vCPUs (AMD EPYC, Intel Xeon).", "optB88-vdW single point, with a search for lower electronic states, 4 runs (105 to 140 atoms): 31 to 49 s each on 16 vCPUs (AMD EPYC).", "HSE06-D3(BJ) single point, with a search for lower electronic states, 2 runs (105 to 140 atoms): 18 to 21 s each on one H200.", "ωB97M-V single point, with a search for lower electronic states (105 atoms): 30 s on one H100.", "rev-vdW-DF2 single points on 5 structures in the DFT code, with a search for lower electronic states, 2 runs (140 atoms): 228 to 260 s each on 16 vCPUs (AMD EPYC).", "optB88-vdW single points on 5 structures in the DFT code, with a search for lower electronic states, 2 runs (140 atoms): 236 to 261 s each on 16 vCPUs (AMD EPYC, Intel Xeon).", "HSE06-D3(BJ) single points on 5 structures in the DFT code, with a search for lower electronic states, 2 runs (140 atoms): 62 to 72 s each on one H200.", "ωB97M-V single points on 5 structures in the DFT code, with a search for lower electronic states, 2 runs (140 atoms): 179 to 200 s each on one H200.", "r²SCAN+rVV10 search for saddles and their ends in the DFT code, with the learned potential PET-MAD choosing the steps (140 atoms): 275 s on one H100.", "HSE06-D3(BJ) single point of a molecule in the DFT code, with a search for lower electronic states (17 atoms): 30 s on 8 vCPUs (AMD EPYC).", "ωB97M-V single point of a molecule in the DFT code, with a search for lower electronic states (17 atoms): 80 s on 8 vCPUs (AMD EPYC).", "r²SCAN+rVV10 force constants by finite differences in the DFT code, 23 runs (35 to 140 atoms): 62 to 3,942 s each on 16 vCPUs (AMD EPYC, Intel Xeon).", "ωB97M-V single point, with a search for lower electronic states (140 atoms): 39 s on one H200.", "r²SCAN+rVV10 force constants by finite differences in the DFT code, 2 runs (17 to 19 atoms): 930 to 1,118 s each on 8 vCPUs (AMD EPYC, Intel Xeon).", "HSE06-D3(BJ) single point, with a search for lower electronic states, 2 runs (121 to 123 atoms): 105 to 544 s each on 16 vCPUs (AMD EPYC, Intel Xeon).", "ωB97M-V single point, with a search for lower electronic states, 2 runs (121 to 123 atoms): 643 to 1,335 s each on 16 vCPUs (AMD EPYC)."]}